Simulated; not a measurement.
{"formula": "Mg4MnO5", "space_group": "C2/m", "property": "shifts of the vibrations at Γ with pressure", "method": {"name": "harmonic modes at Γ, from force constants by displacements in r²SCAN+U, in cells with 2% less and more volume, with the shape and atoms relaxed, in the same magnetic order", "program": "The DFT code, with our own scripts for the modes and their slopes", "known_error": "We haven't tested a magnet's slopes against measurement, but in 14 insulators without moments, half of 62 measured slopes, all under 10 cm⁻¹ per GPa, were met within 0.4."}, "notes": ["A Grüneisen parameter is −d ln ν/d ln V, and a slope is that times the frequency over the bulk modulus, both at zero pressure and 0 K.", "Polar modes are taken at their transverse frequencies.", "The magnetic order lowers the symmetry, and so splits some lines. Their means are given.", "In our tests, two codes' Grüneisen parameters differed by up to 0.15 for lines above 170 cm⁻¹, and mostly by up to 0.4 for those from 90 to 150, and none under 90 was compared.", "The cell's angles change too, so the axes' changes needn't add up to the volume's.", "The remaining notes are on the crystal's structure and ground state.", "In our tests on oxides of divalent Mn or Ni, the gap in r²SCAN with a U was mostly too narrow, by up to 1.8 eV.", "r²SCAN+U can choose the wrong magnetic order, or give one to a crystal that really has none."], "values": {"highest_mode_slope_cm-1_per_GPa": 3.6, "highest_mode_gruneisen_parameter": 1.01, "least_gruneisen_parameter_of_modes_from_50_cm-1": 0.88, "modes": [{"frequency_cm-1": 175, "symmetry": "Au", "allowed_in": "infrared", "gruneisen_parameter": 1.4, "slope_cm-1_per_GPa": 1.5, "kinetic_energy_and_motion": "Mn 72%, Mg 17%"}, {"frequency_cm-1": 214, "symmetry": "Bu", "allowed_in": "infrared", "gruneisen_parameter": 1.55, "slope_cm-1_per_GPa": 2.0, "kinetic_energy_and_motion": "Mn 58%, Mg 32%"}, {"frequency_cm-1": 244, "symmetry": "Bu", "allowed_in": "infrared", "gruneisen_parameter": 1.45, "slope_cm-1_per_GPa": 2.1, "kinetic_energy_and_motion": "Mn 64%, Mg 26%"}, {"frequency_cm-1": 248, "symmetry": "Bg", "allowed_in": "Raman", "gruneisen_parameter": 0.96, "slope_cm-1_per_GPa": 1.5, "kinetic_energy_and_motion": "Mg 78%, O 22%"}, {"frequency_cm-1": 260, "symmetry": "Au", "allowed_in": "infrared", "gruneisen_parameter": 1.62, "slope_cm-1_per_GPa": 2.6, "kinetic_energy_and_motion": "Mg 84%"}, {"frequency_cm-1": 270, "symmetry": "Bg", "allowed_in": "Raman", "gruneisen_parameter": 1.95, "slope_cm-1_per_GPa": 3.2, "kinetic_energy_and_motion": "Mg 97%"}, {"frequency_cm-1": 270, "symmetry": "Ag", "allowed_in": "Raman", "gruneisen_parameter": 1.71, "slope_cm-1_per_GPa": 2.8, "kinetic_energy_and_motion": "Mg 87%"}, {"frequency_cm-1": 317, "symmetry": "Ag", "allowed_in": "Raman", "gruneisen_parameter": 1.55, "slope_cm-1_per_GPa": 3.0, "kinetic_energy_and_motion": "Mg 98%"}, {"frequency_cm-1": 342, "symmetry": "Au", "allowed_in": "infrared", "gruneisen_parameter": 2.27, "slope_cm-1_per_GPa": 4.7, "kinetic_energy_and_motion": "O 89%; stretches Mg–O"}, {"frequency_cm-1": 343, "symmetry": "Bu", "allowed_in": "infrared", "gruneisen_parameter": 2.38, "slope_cm-1_per_GPa": 5.0, "kinetic_energy_and_motion": "O 72%, Mg 25%; stretches Mg–O"}, {"frequency_cm-1": 358, "symmetry": "Bg", "allowed_in": "Raman", "gruneisen_parameter": 2.14, "slope_cm-1_per_GPa": 4.7, "kinetic_energy_and_motion": "O 95%; stretches Mg–O"}, {"frequency_cm-1": 358, "symmetry": "Bu", "allowed_in": "infrared", "gruneisen_parameter": 2.18, "slope_cm-1_per_GPa": 4.8, "kinetic_energy_and_motion": "Mg 50%, O 43%; stretches Mg–O"}, {"frequency_cm-1": 372, "symmetry": "Bu", "allowed_in": "infrared", "gruneisen_parameter": 2.09, "slope_cm-1_per_GPa": 4.7, "kinetic_energy_and_motion": "Mg 56%, O 39%; stretches Mg–O"}, {"frequency_cm-1": 381, "symmetry": "Au", "allowed_in": "infrared", "gruneisen_parameter": 2.25, "slope_cm-1_per_GPa": 5.2, "kinetic_energy_and_motion": "O 71%, Mg 29%; stretches Mg–O"}, {"frequency_cm-1": 382, "symmetry": "Ag", "allowed_in": "Raman", "gruneisen_parameter": 1.84, "slope_cm-1_per_GPa": 4.3, "kinetic_energy_and_motion": "Mg 57%, O 43%; stretches Mg–O"}, {"frequency_cm-1": 393, "symmetry": "Bu", "allowed_in": "infrared", "gruneisen_parameter": 1.58, "slope_cm-1_per_GPa": 3.8, "kinetic_energy_and_motion": "O 68%, Mg 27%"}, {"frequency_cm-1": 398, "symmetry": "Au", "allowed_in": "infrared", "gruneisen_parameter": 2.08, "slope_cm-1_per_GPa": 5.0, "kinetic_energy_and_motion": "O 82%, Mg 16%; stretches Mg–O"}, {"frequency_cm-1": 402, "symmetry": "Bg", "allowed_in": "Raman", "gruneisen_parameter": 2.19, "slope_cm-1_per_GPa": 5.3, "kinetic_energy_and_motion": "O 80%, Mg 20%; stretches Mg–O"}, {"frequency_cm-1": 402, "symmetry": "Ag", "allowed_in": "Raman", "gruneisen_parameter": 1.81, "slope_cm-1_per_GPa": 4.4, "kinetic_energy_and_motion": "O 86%; stretches Mg–O"}, {"frequency_cm-1": 416, "symmetry": "Bu", "allowed_in": "infrared", "gruneisen_parameter": 1.97, "slope_cm-1_per_GPa": 5.0, "kinetic_energy_and_motion": "O 61%, Mg 35%; stretches Mg–O"}, {"frequency_cm-1": 421, "symmetry": "Ag", "allowed_in": "Raman", "gruneisen_parameter": 1.95, "slope_cm-1_per_GPa": 5.0, "kinetic_energy_and_motion": "O 61%, Mg 39%; stretches Mg–O"}, {"frequency_cm-1": 440, "symmetry": "Bu", "allowed_in": "infrared", "gruneisen_parameter": 1.12, "slope_cm-1_per_GPa": 3.0, "kinetic_energy_and_motion": "O 50%, Mg 47%"}, {"frequency_cm-1": 478, "symmetry": "Ag", "allowed_in": "Raman", "gruneisen_parameter": 0.88, "slope_cm-1_per_GPa": 2.5, "kinetic_energy_and_motion": "Mg 75%, O 25%"}, {"frequency_cm-1": 535, "symmetry": "Bu", "allowed_in": "infrared", "gruneisen_parameter": 1.19, "slope_cm-1_per_GPa": 3.9, "kinetic_energy_and_motion": "O 96%; stretches Mg–O"}, {"frequency_cm-1": 542, "symmetry": "Ag", "allowed_in": "Raman", "gruneisen_parameter": 1.13, "slope_cm-1_per_GPa": 3.7, "kinetic_energy_and_motion": "O 91%"}, {"frequency_cm-1": 564, "symmetry": "Bu", "allowed_in": "infrared", "gruneisen_parameter": 1.01, "slope_cm-1_per_GPa": 3.5, "kinetic_energy_and_motion": "O 82%"}, {"frequency_cm-1": 598, "symmetry": "Ag", "allowed_in": "Raman", "gruneisen_parameter": 1.01, "slope_cm-1_per_GPa": 3.6, "kinetic_energy_and_motion": "O 78%, Mg 22%"}], "bulk_modulus_GPa": 165, "percent_change_of_axes_for_1_percent_of_volume": {"a": 0.32, "b": 0.34, "c": 0.33}}, "structure": {"cell": {"a": 10.002, "b": 3.003, "c": 7.392, "beta": 119.58}, "sites": [["Mg", "4i", 0.2003, 0, 0.7976], ["Mg", "4i", 0.401, 0, 0.5989], ["Mn", "2a", 0, 0, 0], ["O", "2c", 0, 0, 0.5], ["O", "4i", 0.2032, 0, 0.3067], ["O", "4i", 0.395, 0, 0.1066]], "relaxed_in": "r²SCAN+U (U = 1.7 eV on Mn)", "starting_structure": "a calculated one from the Alexandria database"}, "ground_state": {"method": "r²SCAN+U", "program": "dft", "energy_above_hull_meV_per_atom": 16, "magnetic_order": "antiferromagnetic"}, "notes_on_the_results": {"notes": ["A separate calculation of its harmonic spectrum, by frozen waves, found no imaginary mode at its own wavevectors."]}, "run_times": {"this_property": ["r²SCAN+U relaxation in a fixed cell, 9 runs (20 atoms, 210 k-points, spin-polarised): from 22 s (1 step) to 33 s (3 steps) on 16 vCPUs (AMD EPYC), summing to 4.2 min.", "r²SCAN+U finite-difference Γ-point phonons with their ground state, 3 runs (20 atoms, 60 k-points, spin-polarised): 3.1 to 6.0 min each on 16 vCPUs, summing to 14 min.", "Together these used 4.8 vCPU-hours."]}}